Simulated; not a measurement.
{"formula": "KCl", "space_group": "Pm-3m", "property": "relaxed structure and formation energy", "method": {"name": "r²SCAN+rVV10", "program": "dft", "known_error": "On compounds with a large volume per atom in our tests, it missed measured formation enthalpies by 0.06 eV per atom and volumes by 1.7% on average. Its competing phases and elements may have used one too. Put on one zero, their energies agreed within 0.13 meV per atom in nine of ten, but about one magnetic run in fifty ended in another state."}, "notes": ["A learned potential took the relaxation's first steps, and DFT finished it. No distortion of lower symmetry was looked for, except any that an order of spins or orbitals brings, so the crystal may be unstable against one.", "The hull is built from a list of measured and predicted phases of these elements, in the same method. Most of those were relaxed by a learned potential and then loosely by DFT, which in a few left the potential's cell as it was.", "The formation energy is relative to bcc K and Cl₂ molecules.", "A real form can lie above another if it is made at high pressure or temperature. DFT can also misrank two forms, as r²SCAN puts rutile above anatase, and hcp Co above bcc.", "The gap of a halide in r²SCAN+rVV10 is typically 25 to 35% too narrow, by our tests."], "values": {"formation_energy_eV_per_atom": -2.258, "energy_above_hull_meV_per_atom": 30, "cohesive_energy_eV_per_atom": 3.38, "band_gap_eV": 5.87, "gap_is_direct": false, "least_direct_gap_eV": 6.09, "density_g_per_cm3": 2.38, "volume_Å3_per_atom": 26.0, "magnetic_order": "none", "dimensions_of_bonding": 3, "is_polar": false, "nearest_neighbours_Å": {"K–Cl": 3.23}, "neighbours": {"K": "8 Cl at 3.23 Å [KCl₈ cube]", "Cl": "8 K at 3.23 Å"}, "shortest_distances_of_other_pairs_Å": {"K–K": 3.73}, "lowest_mixture_of_other_formulas": [{"formula": "K6Cl5", "space_group": "C2/m", "share_of_atoms": 0.786, "formation_energy_eV_per_atom": -2.04, "structure_is_from": "Alexandria"}, {"formula": "KCl2", "space_group": "C2/m", "share_of_atoms": 0.214, "formation_energy_eV_per_atom": -1.594, "structure_is_from": "OQMD"}], "energy_above_that_mixture_meV_per_atom": -314}, "measured": ["Measured on KCl (Fm-3m): band gap 8.7 eV.", "Measured on KCl (NaCl type, Fm-3m): band gap 8.5 eV.", "Measured on KCl (NaCl structure, Fm-3m): band gap 8.5 eV (approximate value).", "Measured on KCl (Fm-3m): band gap 8.4 eV (direct).", "Measured on KCl (phase not stated): band gap 8.5 eV (77 K).", "Measured on KCl (Fm-3m): cohesive energy 154.6 kcal/mol.", "Measured on KCl (Fm-3m): cohesive energy 656 kJ/mol (heats of formation).", "Measured on KCl (NaCl structure, Fm-3m): cohesive energy 3.35 eV per atom.", "Measured on KCl (sylvine, cubic, Fm-3m): density 1.99 g/cm³.", "Measured on KCl (sylvite, Fm-3m): density 1.99 g/cm³ (specific gravity).", "Measured on KCl (cubic, Fm-3m): density 1.984 g/cm³ (specific gravity).", "Measured on KCl (sylvite, Fm-3m): formation enthalpy -436.7 kJ/mol (298 K).", "Measured on KCl (Fm-3m): formation enthalpy -436.7 kJ/mol (298 K, Kubaschewski thermochemical tables).", "Measured on KCl (Fm-3m): formation enthalpy -436 kJ/mol (standard enthalpy).", "Measured on KCl (Fm-3m): volume 31.08 Å³/atom (298 K, diffraction)."], "structure": {"cell": {"a": 3.733}, "sites": [["K", "1a", 0, 0, 0], ["Cl", "1b", 0.5, 0.5, 0.5]], "relaxed_in": "r²SCAN+rVV10", "before_relaxation": {"source": "a calculated one from the Materials Project", "space_group": "Pm-3m", "cell": {"a": 3.839}, "sites": [["K", "1a", 0, 0, 0], ["Cl", "1b", 0.5, 0.5, 0.5]]}}, "notes_on_the_results": {"notes": ["The crystal lies 30 meV per atom above another structure of this formula, a measured one (COD 9003112) in space group Fm-3m. That structure has a formation energy of −2.288 eV per atom and 30.6 Å³ per atom, and is listed with 2 atoms in its primitive cell. On its own mesh of k-points, that structure's gap is 5.8 eV in r²SCAN+rVV10.", "The relaxed crystal is itself among the listed phases, one from the Materials Project, and the Materials Project or the COD lists a sample in its space group.", "No moments survive from a start with parallel spins.", "The band gap is indirect, from M to Γ. The least direct gap lies at Γ."]}, "run_times": {"relaxation_and_ground_state": ["r²SCAN+rVV10 single point, 2 runs (2 atoms): 5 s (686 k-points) and 6 s (256 k-points, spin-polarised) on 4 vCPUs (AMD EPYC).", "r²SCAN+rVV10 relaxation (2 atoms, 256 k-points, 4 steps): 7 s on 4 vCPUs (AMD EPYC).", "r²SCAN+rVV10 single point with band energies, 3 runs (2 atoms, 256 k-points): from 5 s (bands at 12 k-points) to 7 s (bands at 73 k-points) on 4 vCPUs (AMD EPYC), summing to 18 s.", "Together these used 2.4 vCPU-minutes."]}}